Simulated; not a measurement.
{"formula": "Nd4S3Br6", "space_group": "C2/c", "property": "infrared spectrum", "method": {"name": "r²SCAN+rVV10, from the harmonic vibrations at Γ and the Born charges, with the response to a field in r²SCAN", "program": "our DFT code", "known_error": "In our tests of r²SCAN on 200 measured infrared and Raman lines of 41 crystals, half of the frequencies were within 1.6% and nine in ten within 7%, soft ones worst, but no intensity was compared with a measurement; none of those tests used our PAW files with 4f in the core."}, "notes": ["By symmetry, the optical modes are 19Ag + 20Bg, seen in Raman spectra alone; and 18Au + 18Bu, seen in infrared spectra alone.", "Only a few kinds of bond are examined in naming a mode's motion, so it may also stretch others.", "The lines are at their harmonic, transverse frequencies. Stability away from Γ wasn't calculated. Intensities are areas, averaged over directions and for a mole of the formula as it's written. A relative one has the largest as 100, and is null where symmetry forbids the line. Brackets give the direction of the field that is absorbed. Only the main shares of the kinetic energy are given.", "The remaining notes are on the crystal's structure and ground state.", "Nd is calculated as trivalent, with its 4f electrons held in the core, so their moment and levels are left out. Its PAW file is pslibrary's, regenerated with an added f projector that was set by agreement with VASP.", "The gap in r²SCAN+rVV10 is usually too narrow, but the 4f levels that are left out, above all Pr's and Tb's, can really lie inside a wide gap, and make the real one narrower still."], "values": {"infrared_active_lines": 36, "strongest_line_cm-1": 238, "its_intensity_km_per_mol": 970, "total_intensity_km_per_mol": 3595, "highest_polar_longitudinal_frequency_cm-1": 333, "lines": [{"frequency_cm-1": 22, "symmetry": "Bu (⊥ b)", "relative_intensity": 7, "raman_active": false, "kinetic_energy": "Br 77%, Nd 22%"}, {"frequency_cm-1": 30, "symmetry": "Au (∥ b)", "relative_intensity": 0, "raman_active": false, "kinetic_energy": "Br 61%, Nd 36%"}, {"frequency_cm-1": 34, "symmetry": "Bg", "relative_intensity": null, "raman_active": true, "kinetic_energy": "Nd 57%, Br 37%"}, {"frequency_cm-1": 36, "symmetry": "Ag", "relative_intensity": null, "raman_active": true, "kinetic_energy": "Br 99%"}, {"frequency_cm-1": 44, "symmetry": "Ag", "relative_intensity": null, "raman_active": true, "kinetic_energy": "Nd 48%, Br 46%"}, {"frequency_cm-1": 53, "symmetry": "Au (∥ b)", "relative_intensity": 0, "raman_active": false, "kinetic_energy": "Br 61%, Nd 30%", "motion": "stretches Nd–Br"}, {"frequency_cm-1": 53, "symmetry": "Bu (⊥ b)", "relative_intensity": 0, "raman_active": false, "kinetic_energy": "Br 48%, Nd 46%"}, {"frequency_cm-1": 59, "symmetry": "Bg", "relative_intensity": null, "raman_active": true, "kinetic_energy": "Br 58%, Nd 37%"}, {"frequency_cm-1": 59, "symmetry": "Ag", "relative_intensity": null, "raman_active": true, "kinetic_energy": "Br 64%, Nd 33%"}, {"frequency_cm-1": 63, "symmetry": "Au (∥ b)", "relative_intensity": 1, "raman_active": false, "kinetic_energy": "Br 75%, Nd 23%"}, {"frequency_cm-1": 68, "symmetry": "Bg", "relative_intensity": null, "raman_active": true, "kinetic_energy": "Br 81%, Nd 19%"}, {"frequency_cm-1": 70, "symmetry": "Bu (⊥ b)", "relative_intensity": 4, "raman_active": false, "kinetic_energy": "Br 67%, Nd 30%"}, {"frequency_cm-1": 73, "symmetry": "Ag", "relative_intensity": null, "raman_active": true, "kinetic_energy": "Br 72%, Nd 26%"}, {"frequency_cm-1": 75, "symmetry": "Bg", "relative_intensity": null, "raman_active": true, "kinetic_energy": "Br 51%, Nd 48%"}, {"frequency_cm-1": 78, "symmetry": "Bu (⊥ b)", "relative_intensity": 3, "raman_active": false, "kinetic_energy": "Br 80%, Nd 19%"}, {"frequency_cm-1": 79, "symmetry": "Au (∥ b)", "relative_intensity": 0, "raman_active": false, "kinetic_energy": "Br 56%, Nd 41%"}, {"frequency_cm-1": 81, "symmetry": "Bg", "relative_intensity": null, "raman_active": true, "kinetic_energy": "Br 59%, Nd 39%"}, {"frequency_cm-1": 81, "symmetry": "Ag", "relative_intensity": null, "raman_active": true, "kinetic_energy": "Nd 82%"}, {"frequency_cm-1": 83, "symmetry": "Ag", "relative_intensity": null, "raman_active": true, "kinetic_energy": "Br 75%, Nd 24%"}, {"frequency_cm-1": 83, "symmetry": "Bu (⊥ b)", "relative_intensity": 3, "raman_active": false, "kinetic_energy": "Br 59%, Nd 37%"}, {"frequency_cm-1": 83, "symmetry": "Au (∥ b)", "relative_intensity": 0, "raman_active": false, "kinetic_energy": "Br 75%, Nd 25%"}, {"frequency_cm-1": 85, "symmetry": "Bg", "relative_intensity": null, "raman_active": true, "kinetic_energy": "Nd 72%, Br 24%"}, {"frequency_cm-1": 89, "symmetry": "Ag", "relative_intensity": null, "raman_active": true, "kinetic_energy": "Br 53%, Nd 39%", "motion": "stretches Nd–Br"}, {"frequency_cm-1": 89, "symmetry": "Au (∥ b)", "relative_intensity": 0, "raman_active": false, "kinetic_energy": "Nd 71%, Br 25%"}, {"frequency_cm-1": 90, "symmetry": "Bu (⊥ b)", "relative_intensity": 3, "raman_active": false, "kinetic_energy": "Br 54%, Nd 42%"}, {"frequency_cm-1": 90, "symmetry": "Bg", "relative_intensity": null, "raman_active": true, "kinetic_energy": "Nd 70%, Br 27%"}, {"frequency_cm-1": 95, "symmetry": "Au (∥ b)", "relative_intensity": 0, "raman_active": false, "kinetic_energy": "Br 60%, Nd 39%"}, {"frequency_cm-1": 97, "symmetry": "Bg", "relative_intensity": null, "raman_active": true, "kinetic_energy": "Br 77%, Nd 22%"}, {"frequency_cm-1": 100, "symmetry": "Ag", "relative_intensity": null, "raman_active": true, "kinetic_energy": "Br 62%, Nd 37%"}, {"frequency_cm-1": 100, "symmetry": "Au (∥ b)", "relative_intensity": 10, "raman_active": false, "kinetic_energy": "Br 77%, Nd 23%"}, {"frequency_cm-1": 100, "symmetry": "Bu (⊥ b)", "relative_intensity": 0, "raman_active": false, "kinetic_energy": "Nd 65%, Br 31%"}, {"frequency_cm-1": 101, "symmetry": "Bg", "relative_intensity": null, "raman_active": true, "kinetic_energy": "Br 81%, Nd 18%"}, {"frequency_cm-1": 110, "symmetry": "Bg", "relative_intensity": null, "raman_active": true, "kinetic_energy": "Nd 57%, Br 40%"}, {"frequency_cm-1": 113, "symmetry": "Ag", "relative_intensity": null, "raman_active": true, "kinetic_energy": "Br 71%, Nd 27%"}, {"frequency_cm-1": 114, "symmetry": "Bu (⊥ b)", "relative_intensity": 4, "raman_active": false, "kinetic_energy": "Br 73%, Nd 27%", "motion": "stretches Nd–Br"}, {"frequency_cm-1": 117, "symmetry": "Au (∥ b)", "relative_intensity": 3, "raman_active": false, "kinetic_energy": "Br 93%", "motion": "stretches Nd–Br"}, {"frequency_cm-1": 122, "symmetry": "Bu (⊥ b)", "relative_intensity": 6, "raman_active": false, "kinetic_energy": "Br 69%, Nd 30%", "motion": "stretches Nd–Br"}, {"frequency_cm-1": 125, "symmetry": "Bg", "relative_intensity": null, "raman_active": true, "kinetic_energy": "Br 83%, Nd 16%", "motion": "stretches Nd–Br"}, {"frequency_cm-1": 126, "symmetry": "Au (∥ b)", "relative_intensity": 0, "raman_active": false, "kinetic_energy": "Nd 68%, Br 30%", "motion": "stretches Nd–Br"}, {"frequency_cm-1": 129, "symmetry": "Ag", "relative_intensity": null, "raman_active": true, "kinetic_energy": "Br 92%", "motion": "stretches Nd–Br"}, {"frequency_cm-1": 135, "symmetry": "Bu (⊥ b)", "relative_intensity": 1, "raman_active": false, "kinetic_energy": "Br 58%, Nd 36%", "motion": "stretches Nd–Br"}, {"frequency_cm-1": 135, "symmetry": "Ag", "relative_intensity": null, "raman_active": true, "kinetic_energy": "Br 53%, Nd 40%", "motion": "stretches Nd–Br"}, {"frequency_cm-1": 139, "symmetry": "Ag", "relative_intensity": null, "raman_active": true, "kinetic_energy": "Nd 67%, Br 28%", "motion": "stretches Nd–Br"}, {"frequency_cm-1": 139, "symmetry": "Bu (⊥ b)", "relative_intensity": 14, "raman_active": false, "kinetic_energy": "Br 85%", "motion": "stretches Nd–Br"}, {"frequency_cm-1": 141, "symmetry": "Ag", "relative_intensity": null, "raman_active": true, "kinetic_energy": "Br 61%, Nd 36%", "motion": "stretches Nd–Br"}, {"frequency_cm-1": 144, "symmetry": "Au (∥ b)", "relative_intensity": 0, "raman_active": false, "kinetic_energy": "Br 58%, Nd 40%", "motion": "stretches Nd–Br"}, {"frequency_cm-1": 145, "symmetry": "Bg", "relative_intensity": null, "raman_active": true, "kinetic_energy": "Nd 69%, Br 25%", "motion": "stretches Nd–Br"}, {"frequency_cm-1": 147, "symmetry": "Ag", "relative_intensity": null, "raman_active": true, "kinetic_energy": "Nd 54%, Br 43%", "motion": "stretches Nd–Br"}, {"frequency_cm-1": 148, "symmetry": "Bu (⊥ b)", "relative_intensity": 8, "raman_active": false, "kinetic_energy": "Br 50%, Nd 47%", "motion": "stretches Nd–Br"}, {"frequency_cm-1": 156, "symmetry": "Au (∥ b)", "relative_intensity": 26, "raman_active": false, "kinetic_energy": "Br 77%, Nd 22%", "motion": "stretches Nd–Br"}, {"frequency_cm-1": 159, "symmetry": "Bg", "relative_intensity": null, "raman_active": true, "kinetic_energy": "Br 82%, Nd 18%", "motion": "stretches Nd–Br"}, {"frequency_cm-1": 161, "symmetry": "Bg", "relative_intensity": null, "raman_active": true, "kinetic_energy": "Br 87%", "motion": "stretches Nd–Br"}, {"frequency_cm-1": 162, "symmetry": "Au (∥ b)", "relative_intensity": 7, "raman_active": false, "kinetic_energy": "Nd 72%, Br 26%", "motion": "stretches Nd–Br"}, {"frequency_cm-1": 162, "symmetry": "Bu (⊥ b)", "relative_intensity": 39, "raman_active": false, "kinetic_energy": "Br 53%, Nd 40%", "motion": "stretches Nd–Br"}, {"frequency_cm-1": 162, "symmetry": "Au (∥ b)", "relative_intensity": 13, "raman_active": false, "kinetic_energy": "Br 68%, Nd 29%", "motion": "stretches Nd–Br"}, {"frequency_cm-1": 163, "symmetry": "Bg", "relative_intensity": null, "raman_active": true, "kinetic_energy": "Br 75%, Nd 23%", "motion": "stretches Nd–Br"}, {"frequency_cm-1": 164, "symmetry": "Ag", "relative_intensity": null, "raman_active": true, "kinetic_energy": "Br 59%, Nd 41%", "motion": "stretches Nd–Br"}, {"frequency_cm-1": 214, "symmetry": "Ag", "relative_intensity": null, "raman_active": true, "kinetic_energy": "S 92%", "motion": "stretches Nd–S"}, {"frequency_cm-1": 214, "symmetry": "Bu (⊥ b)", "relative_intensity": 8, "raman_active": false, "kinetic_energy": "S 89%", "motion": "stretches Nd–S"}, {"frequency_cm-1": 214, "symmetry": "Au (∥ b)", "relative_intensity": 0, "raman_active": false, "kinetic_energy": "S 84%", "motion": "stretches Nd–S"}, {"frequency_cm-1": 219, "symmetry": "Ag", "relative_intensity": null, "raman_active": true, "kinetic_energy": "S 82%", "motion": "stretches Nd–S"}, {"frequency_cm-1": 221, "symmetry": "Bg", "relative_intensity": null, "raman_active": true, "kinetic_energy": "S 93%", "motion": "stretches Nd–S"}, {"frequency_cm-1": 222, "symmetry": "Bu (⊥ b)", "relative_intensity": 5, "raman_active": false, "kinetic_energy": "S 87%", "motion": "stretches Nd–S"}, {"frequency_cm-1": 230, "symmetry": "Ag", "relative_intensity": null, "raman_active": true, "kinetic_energy": "S 88%", "motion": "stretches Nd–S"}, {"frequency_cm-1": 233, "symmetry": "Bg", "relative_intensity": null, "raman_active": true, "kinetic_energy": "S 85%", "motion": "stretches Nd–S"}, {"frequency_cm-1": 238, "symmetry": "Bu (⊥ b)", "relative_intensity": 100, "raman_active": false, "kinetic_energy": "S 87%", "motion": "stretches Nd–S"}, {"frequency_cm-1": 244, "symmetry": "Au (∥ b)", "relative_intensity": 24, "raman_active": false, "kinetic_energy": "S 88%", "motion": "stretches Nd–S"}, {"frequency_cm-1": 254, "symmetry": "Au (∥ b)", "relative_intensity": 5, "raman_active": false, "kinetic_energy": "S 93%", "motion": "stretches Nd–S"}, {"frequency_cm-1": 266, "symmetry": "Bu (⊥ b)", "relative_intensity": 59, "raman_active": false, "kinetic_energy": "S 84%", "motion": "stretches Nd–S"}, {"frequency_cm-1": 276, "symmetry": "Bg", "relative_intensity": null, "raman_active": true, "kinetic_energy": "S 94%", "motion": "stretches Nd–S"}, {"frequency_cm-1": 290, "symmetry": "Bg", "relative_intensity": null, "raman_active": true, "kinetic_energy": "S 95%", "motion": "stretches Nd–S"}, {"frequency_cm-1": 300, "symmetry": "Au (∥ b)", "relative_intensity": 0, "raman_active": false, "kinetic_energy": "S 96%", "motion": "stretches Nd–S"}, {"frequency_cm-1": 308, "symmetry": "Ag", "relative_intensity": null, "raman_active": true, "kinetic_energy": "S 88%", "motion": "stretches Nd–S"}, {"frequency_cm-1": 314, "symmetry": "Bg", "relative_intensity": null, "raman_active": true, "kinetic_energy": "S 97%", "motion": "stretches Nd–S"}, {"frequency_cm-1": 320, "symmetry": "Bu (⊥ b)", "relative_intensity": 12, "raman_active": false, "kinetic_energy": "S 94%", "motion": "stretches Nd–S"}]}, "structure": {"cell": {"a": 29.376, "b": 6.849, "c": 7.172, "beta": 94.68}, "sites": [["Nd", "8f", 0.057, 0.1917, 0.4836], ["Nd", "8f", 0.1714, 0.1939, 0.0946], ["S", "4e", 0, 0.9452, 0.25], ["S", "8f", 0.1166, 0.0545, 0.7901], ["Br", "8f", 0.0517, 0.3908, 0.1081], ["Br", "8f", 0.156, 0.4045, 0.4469], ["Br", "8f", 0.2355, 0.0855, 0.8118]], "relaxed_in": "r²SCAN+rVV10", "starting_structure": "a measured one from the Crystallography Open Database"}, "ground_state": {"method": "r²SCAN+rVV10", "program": "our DFT code", "energy_above_hull_meV_per_atom": 1, "magnetic_order_without_4f_moments": "none"}, "notes_on_the_results": {"notes": ["The Born charges, as means over directions and each element's atoms, are 4.01 for Nd, −2.43 for S and −1.46 for Br. A line's dipole needn't follow from the mean Born charges, since their principal values run from −3.22 to −1.75 for S and from −2.41 to −0.50 for Br."]}, "run_times": {"this_property": ["Our DFT code, r²SCAN+rVV10 finite-difference Γ-point phonons with their ground state (26 atoms, 20 k-points): 29 min on 16 vCPUs (Intel Xeon).", "Our DFT code, r²SCAN DFPT permittivity and Born charges with their ground state (26 atoms, 20 k-points, 96-point k-mesh for the field's response in a reduced basis): 7.2 min on 16 vCPUs (AMD EPYC).", "Together these used 9.7 vCPU-hours."]}}